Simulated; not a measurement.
{"formula": "Rb3W2Cl9", "space_group": "P6_3/mmc", "property": "lattice thermal conductivity", "of": {"temperature_K": 600}, "method": {"name": "the phonons' Boltzmann equation with three-phonon, four-phonon and isotope scattering but none by spins, and wave-like tunnelling between branches, on forces from r²SCAN+U+rVV10", "program": "The DFT code, phono3py 4.13 and FourPhonon 1.3, with our own scripts for the force constants", "known_error": "In our tests near 300 K, some in PBEsol, crystals that were too anharmonic for this method or had imaginary modes came out at 0.3 to 4 times the measured value."}, "notes": ["The crystal is taken as perfectly ordered, and any mixing of its elements on one kind of site, as in a solid solution, would usually lower the conductivity, and greatly if their masses differ widely.", "An element's sites are numbered in the order in which the structure lists them.", "Wavevectors q are in the reciprocal axes of the conventional cell.", "The values leave out spin–orbit coupling.", "The remaining notes are on the crystal's structure and ground state.", "The magnetic orders were compared without spin–orbit coupling, which is strong on W, and can change which is lowest.", "r²SCAN+U+rVV10 can choose the wrong magnetic order, or give one to a crystal that really has none."], "caution": "Some of these results are doubtful; see the notes after them.", "structure": {"cell": {"a": 7.056, "c": 17.546}, "sites": [["Rb", "2b", 0, 0, 0.25], ["Rb", "4f", "1/3", "2/3", 0.0697], ["W", "4f", "1/3", "2/3", 0.6651], ["Cl", "6h", 0.4993, 0.9986, 0.25], ["Cl", "12k", 0.1698, 0.3396, 0.5888]], "relaxed_in": "r²SCAN+U+rVV10 (U = 3 eV on W)", "starting_structure": "a calculated one from the Materials Cloud three-dimensional crystals database, as copied in the data set Massive Atomic Diversity"}, "values": {"conductivity_W_per_m_K": null}, "ground_state": {"method": "r²SCAN+U+rVV10", "program": "dft", "energy_above_hull_meV_per_atom": 0, "magnetic_order": "antiferromagnetic"}, "notes_on_the_results": {"notes": ["The conductivity isn't settled, since in displacements as large as thermal motion's at 600 K the cubic forces are 30.3% of the harmonic ones, and we trust force constants of the lattice at rest only up to 30%. The fitted force constants give no imaginary phonon.", "Its phonons' widths are on average 19.9% of their frequencies, counting none as over 100%, where we trust this perturbation theory only up to 8%. Without four-phonon scattering, whose calculated rates are unsure once they are so high, the mean width would be 9.7%. The solution itself came to 0.28 W/(m K), as a mean over directions. That and the figures below may be far off, and count as no values. In our tests, crystals that were too anharmonic mostly came out at 0.4 to 0.9 times their measured conductivities, but CuI at 4 times. The force constants were fitted to the forces in 22 randomly displaced supercells, with Born charges found by perturbation theory with PBEsol+U, on the crystal as relaxed in that, with a U of 6.2 eV on W.", "By direction, the solution came to 0.27 W/(m K) in the plane of a and b, and 0.31 along c.", "The forces are those of the antiferromagnetic state that was calculated, at 0 K. Its spins then have less symmetry than the crystal, so the fit averages the force constants over their domains, and misses the harmonic forces by 0.5%. Heat that the spins carry is left out, and so is their scattering of phonons. That scattering would lower the lattice's part, above all where the spins are disordered. In our test at 300 K, MnF₂, MnO and MnTe, and NiO and Fe₂O₃ with a U, came out at 0.7 to 1.4 times their measured conductivities, but Cr₂O₃ at 3.4 times.", "The heat capacity is 1.51 MJ/(m³ K). In displacements as large as classical thermal motion's, the cubic forces are 30% of the harmonic ones. The strongest bonds set that figure, which says little of a loosely held atom. Over all the modes, most of which carry little heat, the phonons' widths are on average 19.9% of their frequencies, and would be 9.7% without four-phonon scattering. Four-phonon collisions make 31% of the scattering of those that carry the heat.", "Half of the heat is carried by phonons below 22 cm⁻¹, and nine tenths below 62, in a spectrum that reaches 336 and whose widest gap runs from 164 to 205. Half is carried by free paths of over 2.9 nm, in modes that hold 0.86% of the heat capacity. Half is carried by phonons that are faster than 1.5 km/s, and half by those that live longer than 2.1 ps. These medians follow whichever modes still carry the heat, so more scattering can raise them.", "By frequency, in steps of 20 cm⁻¹ from zero, the shares of the heat are 40, 40, 9, 2, 1, 0, 1 and 1%, with 5% above 160. By branch, counted from the lowest at each wavevector, the first 6 carry 19, 20, 15, 9, 13 and 4%, and the other 78 together 21%.", "These are the 8 modes with the largest shares of the heat on this mesh of 243 wavevectors, each with its number of equivalent wavevectors, its frequency, speed and lifetime, and their joint share: branch 3 at q = (1/9, 0, 0), ×6, 18 cm⁻¹, 2.9 km/s, 5.8 ps, 8.9%; branch 5 at q = (1/9, 0, 1/3), ×12, 22 cm⁻¹, 2.4 km/s, 2.4 ps, 5.0%; branch 2 at q = (1/9, 0, 1/3), ×12, 15 cm⁻¹, 1.6 km/s, 4.7 ps, 4.6%; branch 2 at q = (1/9, 0, 0), ×6, 10 cm⁻¹, 1.6 km/s, 8.7 ps, 4.3%; branch 1 at q = (1/9, 0, 1/3), ×12, 13 cm⁻¹, 1.5 km/s, 4.8 ps, 3.9%; branch 1 at q = (1/9, 1/9, 1/3), ×12, 18 cm⁻¹, 1.6 km/s, 3.2 ps, 2.4%; branch 5 at q = (0, 0, 1/3), ×2, 17 cm⁻¹, 2.6 km/s, 4.5 ps, 2.4%; branch 1 at q = (1/9, 0, 0), ×6, 7 cm⁻¹, 1.1 km/s, 9.5 ps, 2.2%. The modes nearest Γ also stand for the longer waves that the mesh misses, so their shares, and those of the lowest frequencies, depend on the mesh. The four-phonon rates are sampled at random, so the lifetime and share of a mode that is scattered mostly that way can be far off.", "It would be 25% higher without four-phonon scattering, 1% higher with one isotope of each element, and the same by relaxation times, which treat every collision as resisting the flow. Tunnelling between modes gives 57% of it, or 0.16 W/(m K), which is left out of the shares of the heat above. Our own correction for the longest sound waves, which phono3py's mesh samples poorly, gives 6% of the conductivity. In grains of 100 nm, whose walls scatter every phonon, it is 0.27 W/(m K), or 96% as much. That includes 0.16 W/(m K) of tunnelling, which was calculated again with the walls' scattering added to the modes' widths. Of the heat in those grains, tunnelling aside, half is carried below 24 cm⁻¹ and nine tenths below 65, and the lowest three branches carry 52%. With tunnelling, the conductivity within such a grain is 0.26 W/(m K) along a, 0.26 along b and 0.31 along c. Tunnelling isn't calculated again for the mean values without four-phonon scattering and with one isotope of each element, but is held at 0.16 W/(m K).", "By the fitted force constants, the lowest optical mode at Γ is 23 cm⁻¹, moving the atoms mostly perpendicular to c, with 42% of its kinetic energy on Cl (37% on Cl2), 41% on Rb (41% on Rb2) and 17% on W; and the lowest mode of the waves that double the cell, at A, is 11 cm⁻¹, moving the atoms mostly perpendicular to c, with 36% of its kinetic energy on W, 35% on Cl (25% on Cl2 and 11% on Cl1) and 29% on Rb (21% on Rb2). Under 40 cm⁻¹ the fit can be off by tens of cm⁻¹, and can hide a weak instability. A mode can be low because its atoms are heavy, so these shares needn't show which atom is held most loosely.", "At 600 K its phonons are strongly damped. Heat then also shifts their frequencies, which is left out, and can change the value by a third or more.", "A separate calculation of its harmonic spectrum, by frozen waves, found no imaginary mode at its own wavevectors.", "The remaining notes are on the crystal's structure and ground state.", "The crystal's relaxation began in space group P6_3/m with 28 atoms in the primitive cell, and ended within 0.03 Å of the higher symmetry of space group P6_3/mmc.", "The lowest calculated mixture of competing phases rests on the fitted energy of W, with which that metal's compounds are usually off by 0.1 eV for each of its atoms, and seldom by over 0.3. Alloys and other metal-rich compounds of W are left out in r²SCAN+U+rVV10, and one of them might lower the mixture.", "A U works against bonds between atoms of Mo or W, and favours moments in their place. In this crystal, atoms of Mo or W have moments, and their polyhedra share edges or faces. Not all such neighbours really bond. But if these do, their moments, their couplings and the gap may be false, and a form with shorter bonds may be more stable.", "The ground state's band edges weren't searched for again with spin–orbit coupling, so its gap with that may be too wide.", "The gap in r²SCAN+U+rVV10 may be too narrow, but a U on Mo or W can also open a gap in a crystal that is really a metal."]}, "run_times": {"this_property": ["Drawing of randomly displaced supercells: 4 s on 4 vCPUs (AMD EPYC).", "r²SCAN+U+rVV10 single point, 26 runs (spin-polarised): from 45 s (168 atoms, 1 k-point) to 4.8 min (280 atoms, 2 k-points) on 16 vCPUs (AMD EPYC), summing to 51 min.", "PBEsol+U single point (56 atoms, 8 k-points, spin-polarised): 19 s on 16 vCPUs (AMD EPYC).", "PBEsol+U relaxation, 2 runs (56 atoms, spin-polarised): 38 s (24 k-points, 2 steps) and 46 s (8 k-points, 7 steps) on 16 vCPUs (AMD EPYC).", "PBEsol+U single point with band energies, 2 runs (56 atoms, 24 k-points, spin-polarised): 97 s (bands at 33 k-points) and 1.8 min (bands at 37 k-points) on 16 vCPUs (AMD EPYC).", "PBEsol+U DFPT permittivity and Born charges with their ground state (56 atoms, 6 k-points, further k-points of its own for the field's response, spin-polarised): 2.5 min on 16 vCPUs (AMD EPYC).", "phono3py and FourPhonon, phonon Boltzmann transport with three-phonon scattering and randomly sampled four-phonon processes, after a fit of force constants to given forces (28 atoms, 243 three-phonon q-points): 3.3 min on 16 vCPUs (AMD EPYC).", "Together these used 16 vCPU-hours."]}}